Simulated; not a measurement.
{"material": "amorphous SiO₂/largely crystalline HfO₂ with an oxide layer of 50% Nb and 50% Zr, at 10.9×10¹⁴ cations/cm²", "family": "thinner and thicker dipole layers between amorphous silica and largely crystalline hafnia", "design": {"dopant": "Zr", "codopant": "Nb", "share": 50, "cations": 12}, "added_cations_1e14_per_cm2": {"Nb": 5.44, "Zr": 5.44}, "method": "Learned potentials made this structure. NEP89 quenched the two films, and PET-MAD relaxed them, and then, with every mass set to 25 u, melted the middle of the stack at 5000 K, held it at 3200 K for 4.5 ps, cooled it to 1400 K in 9 ps and then to 100 K, and relaxed it. r²SCAN at 500 eV (PAW, Γ point, dipole correction) then relaxed it for up to 12 steps, towards 0.12 eV/Å. Atoms tagged 0 stayed where the potentials put them, and those tagged 2 moved as one body. The undoped stacks' and crystalline oxides' values were calculated beforehand in the DFT code, with the same PAW files. A threshold shift is the vacuum step of a blank, which is the same stack with a layer of HfO₂, less this stack's. The blank's layer has as many cations as this one. What HSE06 adds to the blank is taken from a blank with eight. No cell was tested for whether bonds still join the silica to the hafnia.", "check_against_measurements": "At this dose the method failed its check. With La, Al and Y, mean shifts from the blank were 0.37 V off, where predicting no shift gives 0.29, though the three came out in the measured order. From the stack with no layer, which wasn't the check's zero, they were 0.20 V off. The measured values were interpolated or scaled from other doses, and the other elements and quantities are unchecked at this one. No measured shift was compared for Nb. No measured shift was compared for Zr.", "limits": "There is no silicon channel, gate metal or fixed charge, and the layer was put at the interface by hand. The potentials have no explicit long-range electrostatics. PET-MAD's energies favour large dipoles more than r²SCAN's do, so it probably exaggerates differences between layers. The slab's free faces can set its gap. The melt's height is fixed by an assumed volume for each oxide, which the added thickness mostly repeats.", "note": "This is one small glass. Its step scatters from glass to glass by 0.6 to 1.2 V, depending on the layer, so only the mean of many is a prediction. A state's shares are as the DFT code divides it among the atoms, and another division would give other shares.", "zero_of_the_shifts": "The blank only adds HfO₂ to HfO₂, which should shift nothing, yet its vacuum step lies 0.41 ± 0.05 V from that of the stack with no layer, for an unknown cause. So the zero of these shifts is unsure by about that much, and those from the blank were mostly more negative than the measured ones. This layer's mean shift is negative from the blank and positive from the stack with no layer, so the calculation doesn't show which way it moves a threshold.", "threshold_shift_of_all_cells_V": {"mean": -0.252, "standard_error": 0.07, "cells": 127, "mean_from_the_stack_with_no_layer": 0.148}, "r2SCAN": {"vacuum_step_hafnia_less_silica_eV": -1.474, "slab_gap_eV": 3.017, "highest_filled_state_shares": {"O": 0.95, "Si": 0.0, "Hf": 0.05, "Nb": 0.0, "Zr": 0.0}, "lowest_empty_state_shares": {"O": 0.29, "Si": 0.0, "Hf": 0.03, "Nb": 0.66, "Zr": 0.02}, "threshold_shift_V": -0.458, "largest_force_left_eV_per_angstrom": 0.069, "dopants": {"Nb": {"effective_coordination_number": 4.56, "oxygen_bond_angstrom": 1.909, "share_of_its_oxygens_on_Si": 0.09, "share_of_its_oxygens_on_Hf": 0.52}, "Zr": {"effective_coordination_number": 5.41, "oxygen_bond_angstrom": 2.075, "share_of_its_oxygens_on_Si": 0.08, "share_of_its_oxygens_on_Hf": 0.73}}, "Si_O_Si_bridges": 46, "oxygens_on_one_Si": 4, "O_O_bonds": 0}, "structure_from_the_learned_potentials": {"cell_angstrom": [10.5, 10.5, 31.0], "elements": "O O O Si O Si O Si O O O Si Si O Si O Si O O Si O O O Si Si O O O Si Si O Si O Si O Si O Si O Si O O Si O Si O O O O Si O O O O O O O O O O Si O Si O Si O O O O O Si O O O O O Hf O Hf Hf Hf Hf O O O O Hf O O Hf O O Hf O O Hf O O Hf O O O Hf O O O O Hf O Hf Hf O O O Hf O Hf O Hf O Hf O O Hf O O O O O O O O O O Hf Hf O Hf O Hf O O Hf O O O Nb O O O O O O O O Zr O O O O O Nb Zr O O O O Zr Nb O Zr O O Zr Nb O O Nb O O Nb Zr O", "tags": "000101100101110000010110110111000110101010011011010010101100001101010001111121112211212122222212221121112121221222111212111222212112112122122112111111111111111111111111111111111111111", "positions_angstrom": [[5.747, 2.725, 7.667], [1.735, 3.892, 5.698], [0.318, 4.396, 7.844], [6.321, 3.024, 9.108], [6.294, 5.914, 7.527], [4.891, 3.725, 11.508], [1.885, 4.156, 10.101], [0.259, 4.372, 6.217], [9.318, 0.576, 5.436], [7.634, 5.187, 11.883], [5.131, 6.697, 5.431], [9.463, 8.408, 10.923], [0.65, 4.902, 9.35], [0.741, 2.597, 11.852], [8.843, 1.992, 6.097], [10.344, 5.91, 5.814], [7.461, 5.685, 8.629], [9.013, 8.357, 6.076], [1.593, 8.544, 7.8], [6.648, 9.113, 11.049], [6.5, 4.325, 5.476], [5.521, 9.04, 9.911], [10.224, 0.492, 12.804], [5.953, 2.95, 6.078], [1.478, 8.02, 9.32], [1.895, 3.642, 17.78], [3.918, 0.04, 8.663], [9.886, 4.55, 10.347], [9.206, 5.423, 11.56], [4.185, 8.948, 9.027], [9.634, 3.344, 5.607], [9.035, 6.769, 6.278], [1.346, 0.962, 8.469], [1.949, 3.677, 11.664], [5.957, 2.699, 12.239], [6.416, 5.857, 5.897], [0.343, 8.812, 10.183], [2.049, 9.017, 6.318], [6.825, 1.73, 9.928], [10.226, 0.905, 8.5], [6.752, 6.431, 9.87], [4.352, 7.884, 7.77], [3.193, 3.701, 6.426], [1.097, 6.459, 9.29], [6.446, 6.2, 11.451], [0.735, 9.336, 5.46], [2.949, 8.364, 9.932], [5.128, 5.313, 11.892], [9.304, 1.963, 7.666], [6.979, 1.601, 11.547], [8.743, 6.346, 7.851], [9.842, 10.011, 7.773], [3.46, 3.088, 11.882], [4.4, 3.028, 5.513], [8.13, 9.126, 10.355], [3.531, 5.275, 6.907], [5.094, 3.679, 9.916], [0.726, 10.182, 15.147], [7.236, 1.981, 5.761], [2.794, 10.474, 6.425], [9.833, 9.723, 6.173], [7.792, 6.409, 5.323], [10.002, 1.584, 11.626], [5.493, 2.226, 19.43], [3.943, 6.858, 6.533], [9.907, 1.053, 10.089], [7.516, 4.09, 8.946], [9.289, 6.84, 10.795], [2.828, 7.73, 5.72], [3.059, 2.506, 7.548], [2.815, 0.906, 7.778], [6.603, 0.036, 11.891], [2.312, 7.978, 21.893], [0.479, 8.552, 20.066], [2.34, 0.315, 21.817], [8.071, 1.272, 19.469], [0.547, 5.662, 25.247], [7.56, 3.845, 20.476], [2.35, 9.447, 20.275], [9.578, 10.287, 19.242], [2.298, 8.326, 24.142], [7.546, 5.663, 25.247], [8.216, 6.962, 17.337], [0.911, 0.435, 19.755], [7.547, 6.915, 23.663], [3.809, 5.102, 21.019], [9.296, 8.326, 24.145], [5.657, 2.908, 21.928], [7.544, 4.191, 23.859], [5.793, 3.075, 24.149], [0.545, 9.441, 23.859], [9.295, 4.515, 25.674], [7.548, 0.41, 25.253], [7.544, 1.664, 23.671], [6.005, 6.28, 20.553], [0.546, 0.409, 25.253], [5.801, 9.763, 25.674], [2.296, 4.512, 25.676], [0.299, 7.194, 21.449], [10.323, 9.009, 17.629], [7.549, 9.444, 23.856], [1.887, 5.977, 18.757], [7.637, 2.039, 21.399], [8.0, 9.028, 19.769], [5.791, 1.707, 25.625], [6.684, 5.188, 18.399], [2.294, 6.955, 25.614], [0.66, 1.599, 21.499], [5.796, 6.958, 25.617], [4.045, 5.662, 25.245], [7.607, 9.337, 21.706], [4.043, 4.189, 23.857], [9.294, 9.761, 25.677], [9.298, 1.705, 25.625], [2.193, 4.191, 20.046], [4.063, 6.857, 17.108], [10.078, 7.149, 16.678], [2.293, 1.702, 25.628], [6.224, 0.329, 19.093], [5.793, 4.517, 25.671], [4.29, 7.044, 21.413], [9.224, 0.349, 21.454], [0.446, 2.987, 19.948], [2.294, 3.072, 24.152], [0.546, 6.914, 23.662], [4.046, 6.915, 23.662], [2.298, 9.76, 25.672], [4.061, 4.394, 18.567], [9.298, 6.956, 25.619], [6.376, 0.403, 21.301], [3.052, 2.325, 19.793], [0.546, 1.662, 23.67], [2.265, 2.913, 21.985], [9.226, 8.216, 22.139], [9.294, 3.074, 24.151], [4.036, 1.508, 21.413], [4.043, 1.663, 23.67], [5.799, 8.326, 24.143], [9.42, 2.932, 22.0], [4.048, 0.41, 25.252], [4.051, 9.442, 23.858], [5.911, 8.623, 18.638], [5.599, 4.33, 20.009], [0.546, 4.189, 23.86], [0.582, 3.19, 15.242], [2.51, 9.319, 17.906], [9.611, 9.68, 14.055], [1.444, 6.16, 16.016], [10.224, 1.034, 17.562], [6.5, 4.726, 15.026], [3.692, 7.915, 19.696], [8.474, 2.087, 11.958], [8.438, 2.954, 16.48], [9.857, 5.321, 12.992], [5.825, 8.358, 22.033], [0.654, 4.92, 14.402], [5.639, 3.057, 16.939], [7.894, 10.163, 14.645], [9.516, 5.386, 15.759], [0.738, 5.277, 21.095], [9.828, 8.036, 15.012], [4.308, 8.587, 17.697], [3.835, 2.32, 17.925], [7.378, 0.055, 17.315], [4.88, 0.431, 17.491], [4.201, 10.469, 20.064], [6.446, 7.758, 11.992], [7.367, 7.015, 19.168], [6.325, 10.496, 15.827], [3.591, 4.111, 15.652], [10.339, 3.025, 17.072], [2.421, 1.269, 16.82], [1.887, 4.782, 12.827], [7.78, 4.76, 16.691], [2.734, 5.395, 17.267], [9.534, 4.524, 18.246], [5.559, 1.464, 14.86], [5.257, 3.391, 15.221], [5.23, 8.983, 15.93], [9.47, 8.618, 12.529], [1.159, 10.43, 16.91], [9.488, 4.422, 20.252], [9.024, 6.439, 20.234]]}, "structure_after_r2SCAN": {"cell_angstrom": [10.5, 10.5, 31.0], "elements": "O O O Si O Si O Si O O O Si Si O Si O Si O O Si O O O Si Si O O O Si Si O Si O Si O Si O Si O Si O O Si O Si O O O O Si O O O O O O O O O O Si O Si O Si O O O O O Si O O O O O Hf O Hf Hf Hf Hf O O O O Hf O O Hf O O Hf O O Hf O O Hf O O O Hf O O O O Hf O Hf Hf O O O Hf O Hf O Hf O Hf O O Hf O O O O O O O O O O Hf Hf O Hf O Hf O O Hf O O O Nb O O O O O O O O Zr O O O O O Nb Zr O O O O Zr Nb O Zr O O Zr Nb O O Nb O O Nb Zr O", "tags": "000101100101110000010110110111000110101010011011010010101100001101010001111121112211212122222212221121112121221222111212111222212112112122122112111111111111111111111111111111111111111", "positions_angstrom": [[5.747, 2.725, 7.667], [1.735, 3.892, 5.698], [0.318, 4.396, 7.844], [6.341, 3.01, 9.112], [6.294, 5.914, 7.527], [4.917, 3.706, 11.519], [1.922, 4.099, 10.014], [0.259, 4.372, 6.217], [9.318, 0.576, 5.436], [7.674, 5.167, 11.891], [5.131, 6.697, 5.431], [9.569, 8.368, 11.034], [0.678, 4.893, 9.335], [0.758, 2.668, 11.85], [8.843, 1.992, 6.097], [10.344, 5.91, 5.814], [7.461, 5.685, 8.629], [9.013, 8.357, 6.076], [1.593, 8.544, 7.8], [6.674, 9.105, 11.095], [6.5, 4.325, 5.476], [5.591, 9.046, 9.894], [10.531, 0.4, 12.635], [5.953, 2.95, 6.078], [1.516, 8.01, 9.321], [2.628, 3.894, 17.698], [3.918, 0.04, 8.663], [9.91, 4.542, 10.32], [9.256, 5.374, 11.574], [4.226, 8.954, 9.029], [9.634, 3.344, 5.607], [9.035, 6.769, 6.278], [1.346, 0.962, 8.469], [2.002, 3.69, 11.591], [6.023, 2.721, 12.26], [6.416, 5.857, 5.897], [0.381, 8.789, 10.187], [2.049, 9.017, 6.318], [6.876, 1.741, 9.96], [10.226, 0.905, 8.5], [6.771, 6.422, 9.885], [4.352, 7.884, 7.77], [3.193, 3.701, 6.426], [1.147, 6.445, 9.298], [6.483, 6.181, 11.466], [0.735, 9.336, 5.46], [2.991, 8.359, 9.931], [5.172, 5.285, 11.923], [9.304, 1.963, 7.666], [7.027, 1.578, 11.581], [8.743, 6.346, 7.851], [9.842, 10.011, 7.773], [3.487, 3.053, 11.854], [4.4, 3.028, 5.513], [8.219, 9.134, 10.563], [3.531, 5.275, 6.907], [5.12, 3.662, 9.929], [1.337, 10.526, 14.951], [7.236, 1.981, 5.761], [2.794, 10.474, 6.425], [9.833, 9.723, 6.173], [7.792, 6.409, 5.323], [10.089, 1.567, 11.615], [6.127, 2.524, 19.349], [3.943, 6.858, 6.533], [9.918, 1.092, 10.074], [7.516, 4.09, 8.946], [9.316, 6.814, 10.85], [2.828, 7.73, 5.72], [3.059, 2.506, 7.548], [2.815, 0.906, 7.778], [6.561, 0.036, 11.916], [2.982, 8.375, 21.779], [1.148, 8.875, 19.927], [3.019, 0.714, 21.698], [8.727, 1.575, 19.365], [1.232, 6.073, 25.118], [8.266, 4.172, 20.228], [2.992, 9.82, 20.18], [10.236, 10.583, 19.077], [2.983, 8.737, 24.013], [8.23, 6.074, 25.118], [8.885, 7.34, 17.338], [1.515, 0.781, 19.7], [8.232, 7.326, 23.534], [4.452, 5.472, 20.876], [9.981, 8.737, 24.016], [6.349, 3.33, 21.785], [8.229, 4.602, 23.73], [6.478, 3.486, 24.02], [1.23, 9.852, 23.73], [9.979, 4.926, 25.545], [8.232, 0.821, 25.124], [8.229, 2.075, 23.542], [6.677, 6.579, 20.526], [1.231, 0.82, 25.124], [6.486, 10.174, 25.545], [2.981, 4.923, 25.547], [0.96, 7.569, 21.349], [10.973, 9.303, 17.502], [8.234, 9.854, 23.726], [2.556, 6.271, 18.54], [8.33, 2.42, 21.248], [8.623, 9.399, 19.683], [6.476, 2.118, 25.496], [7.293, 5.596, 18.309], [2.979, 7.366, 25.485], [1.326, 2.0, 21.372], [6.481, 7.368, 25.488], [4.73, 6.073, 25.116], [8.288, 9.773, 21.615], [4.727, 4.6, 23.728], [9.979, 10.172, 25.548], [9.982, 2.116, 25.496], [2.879, 4.54, 19.903], [4.691, 7.127, 16.975], [10.802, 7.262, 16.84], [2.978, 2.113, 25.498], [6.882, 0.619, 18.996], [6.478, 4.928, 25.542], [4.967, 7.39, 21.32], [9.839, 0.769, 21.404], [1.037, 3.357, 19.694], [2.979, 3.483, 24.022], [1.23, 7.325, 23.532], [4.731, 7.326, 23.532], [2.983, 10.171, 25.543], [4.752, 4.679, 18.444], [9.983, 7.366, 25.49], [6.991, 0.813, 21.222], [3.698, 2.638, 19.7], [1.231, 2.073, 23.54], [2.865, 3.338, 21.841], [9.918, 8.652, 22.012], [9.979, 3.485, 24.021], [4.766, 1.834, 21.275], [4.728, 2.074, 23.54], [6.484, 8.737, 24.013], [10.108, 3.37, 21.852], [4.733, 0.82, 25.123], [4.735, 9.853, 23.729], [6.53, 8.911, 18.584], [6.259, 4.662, 19.891], [1.231, 4.6, 23.73], [1.062, 3.532, 15.308], [3.138, 9.61, 17.762], [10.212, 9.639, 14.049], [2.047, 6.226, 15.877], [10.886, 1.315, 17.452], [7.179, 4.899, 14.93], [4.314, 8.228, 19.588], [8.541, 1.957, 12.045], [9.119, 3.382, 16.777], [9.94, 5.158, 12.976], [6.507, 8.739, 21.896], [0.932, 5.165, 14.287], [6.347, 3.248, 16.85], [8.532, 10.118, 14.691], [9.947, 5.862, 15.581], [1.425, 5.666, 20.929], [10.823, 8.187, 15.069], [4.905, 8.849, 17.651], [4.49, 2.608, 17.82], [8.06, 0.274, 17.276], [5.533, 0.681, 17.402], [4.862, 10.767, 19.953], [6.441, 7.737, 12.01], [7.978, 7.402, 19.13], [6.988, 10.648, 15.795], [4.3, 4.24, 15.614], [11.064, 3.362, 17.213], [3.048, 1.538, 16.732], [2.016, 4.926, 12.619], [8.372, 5.141, 16.621], [3.431, 5.641, 17.062], [10.454, 5.227, 18.084], [6.347, 1.627, 14.794], [5.97, 3.544, 15.123], [5.861, 9.179, 15.888], [9.808, 8.466, 12.634], [1.779, 10.708, 16.704], [10.166, 4.856, 20.115], [9.656, 6.827, 20.211]]}, "run_times": ["melt and quench of 2 cells with the learned potential PET-MAD, 64 runs (183 atoms): 2,606 to 5,944 s each on 4 vCPUs (AMD EPYC, Intel Xeon).", "r²SCAN relaxation, 127 runs (183 atoms): 111 to 763 s each on 16 vCPUs (AMD EPYC, Intel Xeon).", "HSE06 single point, 4 runs (183 atoms): 611 to 882 s each on 16 vCPUs (AMD EPYC, Intel Xeon)."]}